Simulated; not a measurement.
{"formula": "Cu2CdSiTe2S2", "space_group": "Fmm2", "property": "piezoelectric response", "method": {"name": "r²SCAN, from the Berry phases and stresses of strained cells, the Born charges and the vibrations at Γ, at 0 K", "program": "dft", "known_error": "In our tests of r²SCAN on three crystals like wurtzite, d₃₃ was 2 to 20% from the measured one, and a soft crystal's coefficients, or those whose electrons' and atoms' parts largely cancel, can be much further off."}, "notes": ["The coefficients are the independent ones of one domain, in Voigt's notation, with x along a and y in the plane of a and b. e is for a held strain, and d for a free crystal. Both change sign in the inverted crystal.", "The values leave out spin–orbit coupling.", "The remaining notes are on the crystal's structure and ground state.", "r²SCAN puts Cu's and Ag's filled d levels too high, so such a compound's gap is typically 0.6 to 1.1 eV too narrow, and can close."], "structure": {"cell": {"a": 8.194, "b": 8.265, "c": 11.006}, "sites": [["Cu", "8b", 0.25, 0.25, 0], ["Cd", "4a", 0, 0, 0.2079], ["Si", "4a", 0, 0, 0.7114], ["Te", "8c", 0, 0.231, 0.859], ["S", "8d", 0.2143, 0, 0.5947]], "relaxed_in": "r²SCAN", "starting_structure": "a calculated one from the Open Quantum Materials Database"}, "values": {"largest_longitudinal_e_C_per_m2": 0.25, "largest_longitudinal_d_pC_per_N": 4.4, "largest_shear_d_pC_per_N": 6.5, "size_of_hydrostatic_d_pC_per_N": 1.6, "largest_longitudinal_g_mV_m_per_N": 45.2, "largest_thickness_coupling_k2_percent": 0.6, "largest_shear_thickness_coupling_k2_percent": 1.2, "largest_clamped_film_e31f_C_per_m2": 0.26, "largest_harvesting_figure_GPa": 0.66, "e_C_per_m2": {"e15": -0.18, "e24": 0.21, "e31": -0.01, "e32": 0.09, "e33": 0.21}, "d_pC_per_N": {"d15": -5.4, "d24": 6.4, "d31": -2.4, "d32": -0.4, "d33": 4.4}, "elastic_constants_GPa": {"C11": 102, "C12": 31.8, "C13": 55.0, "C22": 113, "C23": 47.6, "C33": 81.3, "C44": 32.1, "C55": 33.2, "C66": 15.6}}, "ground_state": {"method": "r²SCAN", "program": "dft", "energy_above_hull_meV_per_atom": 77, "magnetic_order": "none"}, "notes_on_the_results": {"notes": ["The longitudinal e is largest in size along (x, y, z) = (0.00, 0.66, 0.75), at +0.25 C/m². Of that, −0.46 comes from the electrons with the atoms held, and +0.71 from the atoms' shifts.", "A plate's most nearly longitudinal thickness vibration has a coupling k² of up to 0.6%, with the plate's normal along (x, y, z) = (0.00, 0.52, 0.86). Along it, the static permittivity with the cell held is 11.2, and the stiffness against stretching is 95 GPa. A shear thickness vibration's k² is up to 1.2%, with the normal along b. Its motion is along (x, y, z) = (0.00, 0.00, 1.00), with an e of 0.21 C/m² in size and a stiffness at zero field of 32.1 GPa. The static permittivity along that normal is 12.3.", "In a film that its substrate holds in the plane, the transverse coefficient e₃₁,f, which is the charge on its faces for a stretch in the plane, is up to 0.26 C/m² in size, with the film's normal along (x, y, z) = (0.80, 0.00, 0.60). With that normal, e₃₁,f is +0.26 C/m² for a stretch along (x, y, z) = (−0.60, 0.00, 0.80), against +0.08 for one across that. Of the +0.26, −0.58 comes from the electrons with the atoms held, and +0.84 from the atoms' shifts. The harvesting figure e₃₁,f²/ε is up to 0.66 GPa, with the normal along (x, y, z) = (0.80, 0.00, 0.61), where the film's relative permittivity is 11.8.", "In size, the largest longitudinal d is 4.4 pC/N, along c. The largest voltage coefficient g of a plate with electrodes on its faces, which is d over the free crystal's permittivity, both along its normal, is 45.2 mV m/N, along c. The largest shear coefficient of any cut is 6.5 pC/N in size, with the field along (x, y, z) = (0.51, 0.00, 0.86), and the shear in a plane that contains the field. The hydrostatic coefficient, which is the polarisation that an equal pressure on all sides gives, is 1.6 pC/N in size. For a field along the polar axis, in whichever sense gives the larger result, the least of the three principal strain coefficients is −2.4 pC/N."]}, "run_times": {"this_property": ["r²SCAN DFPT Γ-point phonons, permittivity and Born charges with their ground state (8 atoms, 200 k-points, further k-points of its own for the field's response): 84 s on 16 vCPUs (AMD EPYC).", "r²SCAN single point with Berry-phase polarisation (8 atoms, 8×8×8 k-mesh): 85 s on 4 vCPUs (Intel Xeon).", "r²SCAN single point with Berry-phase polarisation, 6 runs (8 atoms, 8×8×8 k-mesh): 11 to 38 s each on 16 vCPUs, summing to 2.1 min.", "Together these used 61 vCPU-minutes."]}}